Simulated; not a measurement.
{"formula": "SrNi2P", "space_group": "R-3m", "property": "relaxed structure and formation energy", "method": {"name": "r²SCAN", "program": "dft", "known_error": "On compounds other than oxides and halides in our tests, it missed measured formation enthalpies by 0.06 eV per atom and volumes by 1.6% on average. Its competing phases and elements may have used any of our builds. Put on one zero, their energies agreed within 0.13 meV per atom in nine of ten, but about one magnetic run in fifty ended in another state."}, "notes": ["A learned potential took the relaxation's first steps, and DFT finished it. No distortion of lower symmetry was looked for, except any that an order of spins or orbitals brings, so the crystal may be unstable against one.", "The hull is built from a list of measured and predicted phases of these elements, in the same method. Most of those were relaxed by a learned potential and then loosely by DFT, which in a few left the potential's cell as it was.", "In our tests the cohesive energies of 22 transition metals missed by 0.4 eV per atom on average, and a compound carries its elements' errors in proportion.", "The states at the Fermi level are averaged over about 0.1 eV.", "The formation energy is relative to fcc Sr (ferromagnetic in r²SCAN, unlike the real metal; the moments lower that metal by about 8 meV per Sr atom), ferromagnetic fcc Ni and black P (measured enthalpies usually start from red P or else from white P, which lies higher).", "Our list of phases has no other structure of this formula, so none was compared."], "values": {"formation_energy_eV_per_atom": -0.62, "energy_above_hull_meV_per_atom": 134, "cohesive_energy_eV_per_atom": 4.24, "band_gap_eV": 0.0, "states_at_fermi_level_per_eV_per_atom": 0.49, "unenhanced_sommerfeld_coefficient_mJ_per_K2_per_mol_of_atoms": 1.15, "density_g_per_cm3": 5.66, "volume_Å3_per_atom": 17.32, "magnetic_order": "none", "dimensions_of_bonding": 3, "is_polar": false, "nearest_neighbours_Å": {"Ni–P": 2.3, "Sr–Ni": 2.99}, "neighbours": {"Sr": "8 Ni (2 at 2.99 and 6 at 3.17 Å) and 6 P at 3.45 Å", "Ni": "3 P at 2.30 Å, 3 Ni at 2.39 Å and 4 Sr (1 at 2.99 and 3 at 3.17 Å)", "P": "6 Ni at 2.30 Å and 6 Sr at 3.45 Å [PNi₆Sr₆ icosahedron]"}, "shortest_distances_of_other_pairs_Å": {"Sr–Sr": 3.92}, "lowest_mixture_of_other_formulas": [{"formula": "SrNiP", "space_group": "Cmce", "share_of_atoms": 0.75, "formation_energy_eV_per_atom": -1.005, "structure_is_by_analogy": true}, {"formula": "Ni", "share_of_atoms": 0.25}], "energy_above_that_mixture_meV_per_atom": 134}, "structure": {"cell": {"a": 3.92, "c": 15.623}, "sites": [["Sr", "3a", 0, 0, 0], ["Ni", "6c", 0, 0, 0.1912], ["P", "3b", 0, 0, 0.5]], "relaxed_in": "r²SCAN", "before_relaxation": {"source": "a calculated one from the Alexandria database", "space_group": "R-3m", "cell": {"a": 3.952, "c": 15.722}, "sites": [["Sr", "3a", 0, 0, 0], ["Ni", "6c", 0, 0, 0.1919], ["P", "3b", 0, 0, 0.5]]}}, "notes_on_the_results": {"notes": ["Through its 6 P, Sr shares faces with 2 Ni, edges with 12 Sr and 6 Ni, and corners with 6 Sr (Sr–P–Sr 180°) and 18 Ni. Through its 3 P, Ni shares a face with 1 Sr, edges with 3 Sr and 3 Ni, and corners with 9 Sr and 9 Ni (Ni–P–Ni 117 to 180°).", "No lower state came from starting with parallel or opposed spins. The first, coarse run had moments, which died in the relaxation."]}, "run_times": {"relaxation_and_ground_state": ["The learned potential PET-OMat, first guess at the structure, which DFT may not use (4 atoms): 7 s on 4 vCPUs (AMD EPYC).", "r²SCAN single point, 9 runs: from 5 s (4 atoms, 500 k-points, light settings) to 16 s (8 atoms, 392 k-points, spin-polarised, light settings) on 4 vCPUs (AMD EPYC), summing to 74 s.", "r²SCAN single point, 2 runs (8 atoms, 392 k-points, spin-polarised, light settings): 10 to 11 s each on 16 vCPUs.", "r²SCAN relaxation, 3 runs (4 atoms, 5 steps): from 7 s (675 k-points, spin-polarised) to 12 s (4,000 k-points) on 16 vCPUs (AMD EPYC), summing to 27 s.", "r²SCAN single point with band energies (4 atoms, 700 k-points, bands at 396 k-points): 11 s on 4 vCPUs (AMD EPYC).", "Together these used 19 vCPU-minutes."]}}